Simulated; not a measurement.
{"formula": "BaCaMg2In4", "space_group": "R-3m", "property": "optical response and colour of a metal", "method": {"name": "r²SCAN", "program": "dft", "known_error": "In our tests on 21 metals, its reflectance near 633 nm missed the measured one by 4 percentage points in the median, but by 19 to 28 in copper, TiN and AuAl₂, and in an earlier test by 38 in VN."}, "notes": ["The spectrum is that of independent particles, without local fields or spin–orbit coupling. The free electrons' damping isn't calculated, but taken as 0.1 eV. The transitions between bands are smeared by 0.1 eV, and their lifetimes, which would smooth peaks and dips, are left out.", "A reflectance is a flat surface's at normal incidence, and the colour is that of its mirror reflection in daylight. They and ε are means over polarisations. The film is free-standing and has that mean ε, and the sunlight is AM1.5G. The sphere is far smaller than the wavelength, and a value for a range is a mean over photon energy. The dip is the lowest clear local minimum from 390 to 750 nm, and its place is only rough.", "The lowest plasmon is taken as the first energy at which ε₁ rises through zero with an ε₂ under 2, or under 5 if that zero is sharp. The strongest peak of energy loss can lie far higher. Over 8 eV ε₁ often grazes zero, so the plasmon can be many eV wide, and another zero could have counted. Its energy hasn't been tested against measurement."], "values": {"unscreened_plasma_energy_of_free_electrons_eV": 3.35, "least_unscreened_plasma_energy_over_polarisations_eV": 2.92, "polarisation_of_plasmon_and_onset": "across c", "lowest_plasmon_eV": 10.33, "interband_onset_eV": null, "reflectance_percent": {"450 nm": 64, "550 nm": 69, "633 nm": 65, "650 nm": 64}, "permittivity_at_633_nm": {"ε1": -8.8, "ε2": 27}, "dip_in_reflectance": {"wavelength_nm": 690, "reflectance_percent": 63}, "interband_ε2": {"0.5 eV": 43, "0.75 eV": 41, "1 eV": 45, "1.25 eV": 45, "1.5 eV": 37, "2 eV": 27, "3 eV": 9.4, "5 eV": 3.3}, "plasmonic_quality_−ε1/ε2_at_633_nm": 0.32, "colour_CIELAB": {"L*": 86, "a*": -3, "b*": 3, "C*": 4}, "sunlight_absorbed_by_an_opaque_piece_percent": 34, "daylight_through_a_10_nm_film_percent": 19, "width_of_hyperbolic_range_eV": 0.0, "absorption_of_a_small_sphere_in_water_um2_per_um3": {"400 to 700 nm": 16, "700 to 1350 nm": 3.7}, "mean_interband_ε2_from_800_to_2500_nm": 43}, "structure": {"cell": {"a": 4.993, "c": 32.792}, "sites": [["Ba", "3a", 0, 0, 0], ["Ca", "3b", 0, 0, 0.5], ["Mg", "6c", 0, 0, 0.2316], ["In", "6c", 0, 0, 0.1206], ["In", "6c", 0, 0, 0.4009]], "relaxed_in": "r²SCAN", "starting_structure": "a calculated one from the Alexandria database"}, "ground_state": {"method": "r²SCAN", "program": "dft", "energy_above_hull_meV_per_atom": 83, "magnetic_order": "none"}, "notes_on_the_results": {"notes": ["The free electrons' plasma energy is 3.35 eV (3.5 across c and 2.9 along c). The plasmon is given for light polarised across c, where the crystal conducts best. That polarisation's ε₁ first rises through zero at 0.53 eV, but with an ε₂ of 57 that is too damped to count as a plasmon. The lowest zero that is sharp, or has little loss, is the plasmon at 10.33 eV.", "Up to 8 eV, the mean ε₂ of the transitions between bands has a local peak of 48 at 1.1 eV. For light polarised across c, the ε₂ of the transitions between bands is already over 1 at 0.3 eV, the lowest energy that is looked at, so no onset is given. A clear window, in which it stays under 1 just above the plasmon, is looked for only where the plasmon lies under 5 eV.", "The absorption of a small sphere of it in water has no strong, clear peak between 0.5 and 5 eV, but rises to 155 μm² per μm³ by 5 eV. The sphere's plasmon needs ε₁ near −3.5 and a small ε₂.", "From 1.22 eV to 1.43 eV, ε₁ is negative for one polarisation and positive for another, and that is the widest of several such stretches. But to count as hyperbolic it has to be larger in size than ε₂ in both, and no such range is 0.05 eV wide. Within that stretch it comes nearest at 1.36 eV, where ε is −5.6 + 46i across c and 1.6 + 38i along c."]}, "run_times": {"this_property": ["r²SCAN single point with independent-particle optics (8 atoms, 338 k-points, 169-point k-mesh for the optics, 122 bands, k·p interpolation between the k-points): 85 s on 4 vCPUs (AMD EPYC)."]}}